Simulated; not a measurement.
{"title": "Oxidant's insertion, on α-cristobalite SiO₂(101) with 4.9 single silanols per nm²: first AlMe₃ monomer binds at O–H and loses Me as CH₄; and in this step N₂O puts one oxygen into the grafted atom's bond to Me", "sort": "oxidant's insertion", "process": "Steps of this sort occur in a co-reactant's half-cycle of atomic layer deposition. These molecules and this surface are one of many combinations that were calculated for comparison, and need not be a working process.", "equation": "O–AlMe₂* + N₂O → O–AlMe(OMe)* + N₂", "notation": "A star marks what is bound to the surface. The atoms before a grafted atom count the surface's hydrogens that its ligands have taken, and it may be bonded to more. Me is methyl.", "surface": "α-cristobalite SiO₂(101) with 4.9 single silanols per nm², carrying the product of O–H* + AlMe₃ → O–AlMe₂* + CH₄. Its Al atom is bonded to one O and one OH of the face's own", "molecules": ["AlMe₃, trimethylaluminium (TMA)", "N₂O, nitrous oxide"], "series": [{"series": "on several surfaces: first AlMe₃ monomer binds at X–H and loses Me as CH₄; and in this step N₂O puts one oxygen into the grafted atom's bond to Me", "what_changes": "the surface", "here": "α-cristobalite SiO₂(101) with 4.9 single silanols per nm²"}, {"series": "on α-cristobalite SiO₂(101) with 4.9 single silanols per nm²: first MMe₃ binds at O–H and loses Me as CH₄; and in this step N₂O puts one oxygen into the grafted atom's bond to Me", "what_changes": "the central atom M", "here": "Al"}, {"series": "on α-cristobalite SiO₂(101) with 4.9 single silanols per nm²: first AlL₃ binds at O–H and loses L as HL; and in this step N₂O puts one oxygen into the grafted atom's bond to L", "what_changes": "the ligand L", "here": "Me"}, {"series": "on α-cristobalite SiO₂(101) with 4.9 single silanols per nm²: first a precursor of Al binds at O–H and loses Me as CH₄; and in this step N₂O puts one oxygen into the grafted atom's bond to Me", "what_changes": "the rest of the precursor", "here": "AlMe₃ monomer"}, {"series": "on α-cristobalite SiO₂(101) with 4.9 single silanols per nm²: first AlMe₃ monomer binds at O–H and loses Me as CH₄; and in this step a molecule puts one oxygen into the grafted atom's bond to Me", "what_changes": "the molecule", "here": "N₂O"}], "method": {"slab": "The slab was cut from the bulk crystal, with two sheets of tetrahedra. Its lowest layers are held at the bulk's places, and their cut bonds are capped with H. Its top was annealed with the learned potential PET-MAD-S 1.6, and r²SCAN+rVV10 then chose among several forms. The cell has r²SCAN+rVV10's own lattice constants. For this record DFT relaxed all but the 40 held atoms of the slab's 120 (AlSi₃₂C₂H₂₁O₆₄), in a periodic cell of 12.86 by 12.86 Å at 99° (1.63 nm²) that is 25 Å high.", "dft": "Plane-wave PAW DFT in our DFT code, with a cutoff of 540 eV (around which the plane waves fade out), the Γ point alone, Gaussian smearing of 0.01 eV and a dipole correction. Each gas is one molecule in a box, at the same cutoff. Structures were converged on r²SCAN+rVV10's own forces, to 0.03 eV/Å unless a doubt says otherwise, by our optimiser, in which a learned potential only chooses the next point. Each energy is then a single point with a search for lower electronic states, magnetic ones included. The values in HSE06-D3(BJ), rev-vdW-DF2, RPBE and ωB97M-V are such single points on r²SCAN+rVV10's structures, and not those methods' own minima or saddles. RPBE has no dispersion term, so can put a state that dispersion binds, as it does a large adsorbed molecule, far too high.", "search": "Paths were searched with the potential PET-MAD (PET-MAD-S 1.6, learned from r²SCAN without spin), with D3(BJ) added. From 2 choices of reacting atoms it relaxed 224 poses with the bonds half made, tried to climb from 32 of them to saddles, and drove the bonds from 20 other starts, and found 16 paths, repeats included. A second learned potential made 180 further searches for saddles and relaxed 200 poses of the adsorbed gas. The path that is given began as the second potential's proposal. 6 of the lowest paths were then tried in DFT. The record gives one that runs downhill from the gas if there is one, and otherwise the lowest, preferring those without side reactions. Each saddle has a negative curvature in DFT, and was followed down on both sides. A lower path, or another reaction altogether, may exist. Any barrier between the gas and the path's start wasn't searched for in DFT.", "zero_point_terms": "They are harmonic, from the vibrations of 15 atoms at and around the reacting bonds, with all the others held. Each is for r²SCAN+rVV10's own states, and needn't suit a method whose value is between others.", "warnings": "The optimiser's points go through the program's interface for dynamics, which can warn of a trajectory's energy whenever the search jumps to an unrelated structure. A real change of electronic state at a given structure shows against its single point, and is then listed as a doubt."}, "known_errors": ["This sort of step hasn't been checked against measurements. Where 17 of our saddles' energies from the gas were set against experiments, mostly for small molecules on silicon and metals, r²SCAN+rVV10 was off by 0.38 eV on average (70% of their mean size), and too low in 16. On the same structures the error was 0.30 eV (55%) in rev-vdW-DF2, 0.28 eV (51%) in RPBE.", "In 97 random steps of this kind, searched with one potential, a second search with twice the tries found a path more than 0.1 eV lower, or one with no barrier, in 16, where barriers averaged 0.9 eV. Three slower ones hadn't ended, and neither search can find a mechanism that wasn't among its routes.", "On our structures, mostly of non-metals, VASP's single points repeated 133 of r²SCAN+rVV10's barriers to 0.008 eV on average (1% of their mean size), and 159 reaction energies to 0.012 eV (1%). A finer k-mesh moved such values by under 0.01 eV on average (under 1%), and by 0.17 eV at most.", "Energies are electronic ones, extrapolated to no smearing, with no zero-point, thermal or entropy terms and no spin–orbit coupling. They hold for this slab and coverage, and the slab's size wasn't varied for this case."], "reacting_bonds": {"site_and_mechanism": "with the oxygen entering the bond", "bonds_to_form": ["Al112–O123", "C113–O123"], "bonds_to_break": ["Al112–C113", "O123–N122"]}, "outcome": "One saddle was found on the path.", "values": [{"quantity": "barrier", "definition": "The energy of the saddle less that of the adsorbed complex. The path itself starts 0.07 eV above the latter, and no barrier between those two was calculated.", "eV": {"r²SCAN+rVV10": 1.69, "HSE06-D3(BJ)": 1.99, "rev-vdW-DF2": 1.53, "RPBE": 1.77, "ωB97M-V": 1.92}, "agreement": "The slab's 4 methods with dispersion span 0.46 eV, or 27% of r²SCAN+rVV10's value.", "zero_point_term_to_add_eV": {"r²SCAN+rVV10": -0.08}}, {"quantity": "saddle's energy from the gas", "definition": "The energy of the saddle less that of the reactants apart. It's negative where the saddle lies below the gas's level.", "eV": {"r²SCAN+rVV10": 1.37, "HSE06-D3(BJ)": 1.69, "rev-vdW-DF2": 1.29, "RPBE": 1.84, "ωB97M-V": 1.58}, "agreement": "The slab's 4 methods with dispersion agree on the sign, and span 0.40 eV, or 29% of r²SCAN+rVV10's value. RPBE, without dispersion, has the same sign as r²SCAN+rVV10.", "zero_point_term_to_add_eV": {"r²SCAN+rVV10": -0.06}}, {"quantity": "reverse barrier", "definition": "The energy of the saddle less that of the path's end.", "eV": {"r²SCAN+rVV10": 5.05, "HSE06-D3(BJ)": 5.48, "rev-vdW-DF2": 4.82, "RPBE": 4.93, "ωB97M-V": 5.84}, "agreement": "The slab's 4 methods with dispersion span 1.02 eV, or 20% of r²SCAN+rVV10's value.", "zero_point_term_to_add_eV": {"r²SCAN+rVV10": -0.09}}, {"quantity": "largest rise", "definition": "Each method's own largest rise from one state to a later one, between the reactants and the products, among the states that it calculated. In r²SCAN+rVV10 it's from the adsorbed complex to the saddle.", "eV": {"r²SCAN+rVV10": 1.69, "HSE06-D3(BJ)": 1.99, "rev-vdW-DF2": 1.53, "RPBE": 1.84, "ωB97M-V": 1.92}, "agreement": "The slab's 4 methods with dispersion span 0.46 eV, or 27% of r²SCAN+rVV10's value.", "zero_point_term_to_add_eV": {"r²SCAN+rVV10": -0.08}}, {"quantity": "adsorption energy", "definition": "The energy of the adsorbed complex less that of the reactants apart. It's negative where the gas binds, before it reacts. Only places near the reacting sites were searched.", "eV": {"r²SCAN+rVV10": -0.32, "HSE06-D3(BJ)": -0.3, "rev-vdW-DF2": -0.25, "RPBE": 0.07, "ωB97M-V": -0.33}, "agreement": "The slab's 4 methods with dispersion agree on the sign, and span 0.08 eV, or 25% of r²SCAN+rVV10's value. RPBE, without dispersion, has the opposite sign to r²SCAN+rVV10.", "zero_point_term_to_add_eV": {"r²SCAN+rVV10": 0.02}}, {"quantity": "reaction energy", "definition": "The energy of the products apart less that of the reactants apart. It's negative where the step releases energy. The surface after was relaxed from this path's end, and may not be in its lowest form.", "eV": {"r²SCAN+rVV10": -3.54, "HSE06-D3(BJ)": -3.65, "rev-vdW-DF2": -3.42, "RPBE": -3.19, "ωB97M-V": -4.12}, "agreement": "The slab's 4 methods with dispersion agree on the sign, and span 0.70 eV, or 20% of r²SCAN+rVV10's value. RPBE, without dispersion, has the same sign as r²SCAN+rVV10.", "zero_point_term_to_add_eV": {"r²SCAN+rVV10": 0.02}}, {"quantity": "reaction energy before anything leaves", "definition": "The energy of the path's end less that of the reactants apart.", "eV": {"r²SCAN+rVV10": -3.68, "HSE06-D3(BJ)": -3.79, "rev-vdW-DF2": -3.53, "RPBE": -3.08, "ωB97M-V": -4.26}, "agreement": "The slab's 4 methods with dispersion agree on the sign, and span 0.73 eV, or 20% of r²SCAN+rVV10's value. RPBE, without dispersion, has the same sign as r²SCAN+rVV10.", "zero_point_term_to_add_eV": {"r²SCAN+rVV10": 0.03}}, {"quantity": "desorption energy of what leaves", "definition": "The energy of the products apart less that of the path's end. It includes the surface's relaxation afterwards, and no barrier to it was searched for.", "eV": {"r²SCAN+rVV10": 0.14, "HSE06-D3(BJ)": 0.14, "rev-vdW-DF2": 0.11, "RPBE": -0.11, "ωB97M-V": 0.14}, "agreement": "The slab's 4 methods with dispersion agree on the sign, and span 0.03 eV, or 21% of r²SCAN+rVV10's value. RPBE, without dispersion, has the opposite sign to r²SCAN+rVV10.", "zero_point_term_to_add_eV": {"r²SCAN+rVV10": -0.01}}], "rate_constants": {"about": "log₁₀ of rates in s⁻¹ over one saddle at one site, by harmonic transition-state theory. Each takes its method's energies, and r²SCAN+rVV10's quantum vibrations of the atoms that the zero-point terms cover, with those under 50 cm⁻¹ raised to that. The spread is that of the methods with dispersion. It isn't the whole error, since tunnelling, other paths, anharmonic motion and the other atoms' entropy are left out. None is given where a barrier is too low for the theory, or from a molecule that the method binds by under 3kT. They haven't been checked against measurements, and aren't rates of growth or etching.", "tables": [{"of": "From the gas over the saddle. It's for a free site and an ideal gas at 1 Torr, and holds while adsorbed molecules mostly desorb again. None is given where they would mostly fill the site.", "rates": [{"celsius": 100, "log10_per_second": {"r²SCAN+rVV10": -15.2, "HSE06-D3(BJ)": -19.5, "rev-vdW-DF2": -14.1, "RPBE": -21.6, "ωB97M-V": -18.1}, "spread_in_decades": 5.4}, {"celsius": 200, "log10_per_second": {"r²SCAN+rVV10": -11.3, "HSE06-D3(BJ)": -14.7, "rev-vdW-DF2": -10.4, "RPBE": -16.3, "ωB97M-V": -13.5}, "spread_in_decades": 4.3}, {"celsius": 300, "log10_per_second": {"r²SCAN+rVV10": -8.7, "HSE06-D3(BJ)": -11.5, "rev-vdW-DF2": -8.0, "RPBE": -12.8, "ωB97M-V": -10.5}, "spread_in_decades": 3.5}, {"celsius": 400, "log10_per_second": {"r²SCAN+rVV10": -6.9, "HSE06-D3(BJ)": -9.2, "rev-vdW-DF2": -6.2, "RPBE": -10.4, "ωB97M-V": -8.4}, "spread_in_decades": 3.0}]}, {"of": "From the adsorbed complex over the saddle. The molecule can desorb instead, so this doesn't rank gases by how readily they react.", "rates": [{"celsius": 100, "log10_per_second": {"r²SCAN+rVV10": -9.1, "HSE06-D3(BJ)": -13.1, "rev-vdW-DF2": -7.0, "RPBE": null, "ωB97M-V": -12.1}, "spread_in_decades": 6.1}, {"celsius": 200, "log10_per_second": {"r²SCAN+rVV10": -4.4, "HSE06-D3(BJ)": -7.6, "rev-vdW-DF2": -2.7, "RPBE": null, "ωB97M-V": -6.8}, "spread_in_decades": 4.9}, {"celsius": 300, "log10_per_second": {"r²SCAN+rVV10": -1.4, "HSE06-D3(BJ)": -4.0, "rev-vdW-DF2": 0.0, "RPBE": null, "ωB97M-V": -3.3}, "spread_in_decades": 4.0}, {"celsius": 400, "log10_per_second": {"r²SCAN+rVV10": 0.8, "HSE06-D3(BJ)": -1.4, "rev-vdW-DF2": 2.0, "RPBE": null, "ωB97M-V": -0.9}, "spread_in_decades": 3.4}]}, {"of": "Backwards from the path's end over the saddle. The molecule can desorb instead, so this doesn't rank gases by how readily they react.", "rates": [{"celsius": 100, "log10_per_second": {"r²SCAN+rVV10": -56.3, "HSE06-D3(BJ)": -62.1, "rev-vdW-DF2": null, "RPBE": null, "ωB97M-V": -66.9}}, {"celsius": 200, "log10_per_second": {"r²SCAN+rVV10": -42.2, "HSE06-D3(BJ)": -46.7, "rev-vdW-DF2": null, "RPBE": null, "ωB97M-V": -50.5}}]}]}, "notes": ["A separate search over sites and conformers found no product of this equation alone that lies more than 0.05 eV below this path's."], "states": {"about": "All of these are r²SCAN+rVV10's, unless a key names another method. An atom's number is its place in the cell, and a bonded neighbour is any atom within about 1.3 times the sum of the covalent radii, which at a saddle can be a mere contact. Energies count from the surface before the step, with any arriving gas far away. An imaginary wavenumber is from DFT's curvature along a direction that the optimiser's model gave, so its size is a lower limit. Stiff vibrations are the harmonic ones above 1300 cm⁻¹, of the atoms around the reacting bonds alone. A slab's gap and edges are those of the whole thin slab at its k-points, surface states and underside included, so they aren't the material's own. Where a molecule has no bound empty level, its LUMO is a state of its box. The dipole is the whole cell's, and is positive where its positive end is on top.", "in_order": [{"state": "the surface before the step", "is": "a minimum", "lengths_Å": {"Al112–C113": 1.96}, "bonded_neighbours_Å": {"Al112": "O98 1.75, O105 2.00, C113 1.96, C117 1.96", "C113": "H114 1.09, H115 1.10, H116 1.10, Al112 1.96"}, "bader_charges_e": {"Al112": 2.47, "C113": -0.73}, "gap_eV": {"r²SCAN+rVV10": 5.1, "HSE06-D3(BJ)": 5.94}, "band_edges_from_the_vacuum_eV": {"r²SCAN+rVV10": {"highest_filled": -6.66, "lowest_empty": -1.56}, "HSE06-D3(BJ)": {"highest_filled": -7.3, "lowest_empty": -1.36}}, "dipole_e_Å": -0.07}, {"state": "the arriving gas", "is": "a molecule of N₂O", "lengths_Å": {"O123–N122": 1.18}, "stiff_vibrations_per_cm": [1339, 2343], "bonded_neighbours_Å": {"N122": "N121 1.13, O123 1.18", "O123": "N122 1.18"}, "bader_charges_e": {"N122": 0.17, "O123": -0.36}, "homo_lumo_gap_eV": {"r²SCAN+rVV10": 7.43, "HSE06-D3(BJ)": 8.63}}, {"state": "the adsorbed complex", "is": "a minimum off the path, the lowest that was found with the gas whole, which may lie at another site", "energy_eV": -0.32, "lengths_Å": {"O123–N122": 1.18, "O123–H102": 1.87, "N122–O107": 2.82}, "bonded_neighbours_Å": {"H102": "O105 0.98", "O107": "H110 0.96, Si83 1.62", "N122": "N121 1.12, O123 1.18", "O123": "N122 1.18"}, "bader_charges_e": {"H102": 0.66, "O107": -1.45, "N122": 0.18, "O123": -0.41, "sum over the atoms from the gas": 0.0}, "gap_eV": {"r²SCAN+rVV10": 4.84, "HSE06-D3(BJ)": 5.88}, "dipole_e_Å": 0.01}, {"state": "the path's start", "is": "a minimum", "energy_eV": -0.24, "lengths_Å": {"Al112–O123": 3.69, "C113–O123": 3.72, "Al112–C113": 1.96, "O123–N122": 1.18}}, {"state": "the saddle", "is": "a saddle", "energy_eV": 1.37, "lengths_Å": {"Al112–O123": 1.91, "C113–O123": 2.24, "Al112–C113": 2.11, "O123–N122": 1.5}, "angles_deg": {"C113–Al112–O123": 67, "N122–O123–Al112": 114, "Al112–C113–O123": 52, "N122–O123–C113": 169}, "imaginary_wavenumber_per_cm": 754, "bonded_neighbours_Å": {"Al112": "O98 1.75, O123 1.91, O105 2.14, C117 1.95, C113 2.11", "C113": "H115 1.08, H116 1.09, H114 1.09, Al112 2.11", "N122": "N121 1.11, O123 1.50", "O123": "N122 1.50, Al112 1.91"}, "bader_charges_e": {"Al112": 2.5, "C113": -0.48, "N122": 0.08, "O123": -0.64}, "gap_eV": {"r²SCAN+rVV10": 2.36, "HSE06-D3(BJ)": 3.23}, "dipole_e_Å": -0.01}, {"state": "the path's end", "is": "a minimum", "energy_eV": -3.68, "lengths_Å": {"Al112–O123": 1.74, "C113–O123": 1.42, "Al112–C113": 2.82, "O123–N122": 3.58}, "bonded_neighbours_Å": {"Al112": "O98 1.73, O123 1.74, O105 1.98, C117 1.94", "C113": "H115 1.09, H114 1.10, H116 1.10, O123 1.42", "N122": "N121 1.09", "O123": "C113 1.42, Al112 1.74"}, "bader_charges_e": {"Al112": 2.52, "C113": 0.57, "N122": -0.01, "O123": -1.39}, "gap_eV": {"r²SCAN+rVV10": 5.32, "HSE06-D3(BJ)": 6.3}, "dipole_e_Å": 0.0}, {"state": "the surface after the step", "is": "a minimum", "lengths_Å": {"Al112–O123": 1.74, "C113–O123": 1.42, "Al112–C113": 2.82}, "bonded_neighbours_Å": {"Al112": "O98 1.73, O123 1.74, O105 1.98, C117 1.94", "C113": "H115 1.09, H114 1.10, H116 1.10, O123 1.42", "O123": "C113 1.42, Al112 1.74"}, "bader_charges_e": {"Al112": 2.52, "C113": 0.57, "O123": -1.39}, "gap_eV": {"r²SCAN+rVV10": 5.32, "HSE06-D3(BJ)": 6.28}, "band_edges_from_the_vacuum_eV": {"r²SCAN+rVV10": {"highest_filled": -6.85, "lowest_empty": -1.52}, "HSE06-D3(BJ)": {"highest_filled": -7.61, "lowest_empty": -1.33}}, "dipole_e_Å": 0.0}, {"state": "the leaving gas", "is": "a molecule of N₂", "stiff_vibrations_per_cm": [2429], "bonded_neighbours_Å": {"N122": "N121 1.09"}, "bader_charges_e": {"N122": 0.0}, "homo_lumo_gap_eV": {"r²SCAN+rVV10": 9.16, "HSE06-D3(BJ)": 10.84}}]}, "structures": {"about": "Positions in Å of the reacting groups and the atoms that hold them, with the vacuum along +z. The slab is periodic in its plane, so two bonded atoms may be printed a cell apart. The minima and saddles are r²SCAN+rVV10's.", "the path's start": "O98 1.60 11.34 13.83; O105 4.59 11.38 14.04; Al112 2.86 11.46 15.05; C113 3.05 13.23 15.87; H114 3.83 13.16 16.63; H115 2.16 13.59 16.41; H116 3.38 14.04 15.20; C117 3.02 9.84 16.12; N121 -1.04 10.30 15.46; N122 -0.83 11.40 15.56; O123 -0.61 12.55 15.67", "the saddle": "O98 1.65 11.36 13.79; O105 4.56 11.49 14.08; Al112 2.71 11.68 15.15; C113 3.46 13.60 15.63; H114 4.34 13.18 16.12; H115 3.01 14.35 16.28; H116 3.71 14.05 14.66; C117 3.12 10.17 16.30; N121 -0.79 11.76 15.42; N122 0.02 12.21 16.02; O123 1.41 12.77 16.04", "the path's end": "O98 1.61 11.26 13.84; O105 4.57 11.56 14.10; Al112 2.82 11.65 15.01; C113 3.64 14.17 15.98; H114 4.33 13.57 16.57; H115 3.12 14.86 16.65; H116 4.22 14.75 15.26; C117 3.14 10.39 16.45; N121 -1.21 11.71 15.38; N122 -0.58 12.17 16.15; O123 2.69 13.36 15.30"}, "run_times": ["search for the lowest product with the learned potential PET-MAD and D3(BJ), 2 runs (123 to 125 atoms): 386 to 683 s each on 16 vCPUs (AMD EPYC, Intel Xeon).", "first guesses at the step's saddles with the learned potential PET-MAD and D3(BJ), 2 runs (123 to 125 atoms): 370 to 525 s each on 16 vCPUs (AMD EPYC).", "relaxations with a learned potential, and not DFT, 3 runs (120 to 123 atoms): 40 to 54 s each on one shared H100.", "checks of the proposed structures with the learned potential PET-MAD and D3(BJ), 3 runs (123 to 125 atoms): 38 to 338 s each on 8 vCPUs (AMD EPYC, Intel Xeon).", "r²SCAN+rVV10 relaxation in our DFT code, with the learned potential PET-MAD choosing the steps, 16 runs (112 to 123 atoms): 32 to 119 s each on 16 vCPUs (AMD EPYC, Intel Xeon).", "r²SCAN+rVV10 single point in our DFT code, with a search for lower electronic states, 19 runs (112 to 123 atoms): 43 to 207 s each on 16 vCPUs (AMD EPYC, AMD EPYC 9755, Intel Xeon, Intel Xeon 6975P-C).", "r²SCAN+rVV10 relaxation of a molecule in our DFT code, with the learned potential PET-MAD choosing the steps, 3 runs (2 to 13 atoms): 20 to 46 s each on 8 vCPUs (AMD EPYC, Intel Xeon).", "r²SCAN+rVV10 single point of a molecule in our DFT code, with a search for lower electronic states, 3 runs (2 to 13 atoms): 21 to 43 s each on 8 vCPUs (AMD EPYC, Intel Xeon).", "search for the step's paths with the learned potential PET-MAD and D3(BJ) (123 atoms): 5,126 s on 16 vCPUs (AMD EPYC).", "searches for saddles and their ends with a learned potential, and not DFT, 3 runs (123 atoms): 24 to 235 s each on one shared H100.", "turning groups about their bonds, with no energies: 3 s on 4 vCPUs (AMD EPYC).", "r²SCAN+rVV10 search for saddles and their ends in our DFT code, with the learned potential PET-MAD choosing the steps (123 atoms): 1,143 s on 16 vCPUs (AMD EPYC).", "rev-vdW-DF2 single point of a molecule in our DFT code, with a search for lower electronic states, 2 runs (2 to 3 atoms): 18 to 25 s each on 8 vCPUs (AMD EPYC, Intel Xeon).", "RPBE single point of a molecule in our DFT code, with a search for lower electronic states, 2 runs (2 to 3 atoms): 11 to 19 s each on 8 vCPUs (Intel Xeon).", "HSE06-D3(BJ) single point of a molecule in our DFT code, with a search for lower electronic states, 2 runs (2 to 3 atoms): 22 to 28 s each on 8 vCPUs (AMD EPYC, Intel Xeon).", "ωB97M-V single point of a molecule in our DFT code, with a search for lower electronic states, 2 runs (2 to 3 atoms): 44 to 77 s each on 8 vCPUs (Intel Xeon).", "rev-vdW-DF2 single point in our DFT code, with a search for lower electronic states (120 atoms): 40 s on 16 vCPUs (AMD EPYC).", "RPBE single point in our DFT code, with a search for lower electronic states (120 atoms): 26 s on 16 vCPUs (AMD EPYC).", "HSE06-D3(BJ) single point in our DFT code, with a search for lower electronic states (120 atoms): 15 s on one H200.", "ωB97M-V single point in our DFT code, with a search for lower electronic states (120 atoms): 28 s on one H200.", "rev-vdW-DF2 single points on 4 structures in our DFT code, with a search for lower electronic states (123 atoms): 261 s on 16 vCPUs (AMD EPYC).", "RPBE single points on 4 structures in our DFT code, with a search for lower electronic states (123 atoms): 274 s on 16 vCPUs (Intel Xeon).", "HSE06-D3(BJ) single points on 4 structures in our DFT code, with a search for lower electronic states (123 atoms): 60 s on one H100.", "ωB97M-V single points on 4 structures in our DFT code, with a search for lower electronic states (123 atoms): 116 s on one H100.", "r²SCAN+rVV10 force constants by finite differences in our DFT code, 5 runs (120 to 123 atoms): 491 to 2,313 s each on 16 vCPUs (AMD EPYC, Intel Xeon).", "r²SCAN+rVV10 force constants by finite differences in our DFT code, 2 runs (2 to 3 atoms): 54 to 64 s each on 8 vCPUs (AMD EPYC, Intel Xeon)."]}